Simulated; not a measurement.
{"formula": "C14H8AgN3O3", "space_group": "P-1", "property": "electric field gradients and quadrupole couplings", "method": {"name": "r²SCAN+rVV10", "program": "dft", "known_error": "In our tests on 74 crystals, 83 quadrupole couplings of various elements lay typically 10% from the measured ones, and within 25% four times in five, though small ones can be far off."}, "notes": ["The gradients are for atoms at rest. Vzz is the tensor's principal value of largest size. A coupling is the size of eQVzz/h, for the isotope's tabulated quadrupole moment Q (Stone, IAEA, INDC(NDS)-0833, 2021). A site's number counts its element's sites in the structure's order.", "Our tests had no ²H, and no ¹⁴N in a molecule. Where water or a CH₃, NH₃ or NH₄ group turns, a measured coupling is an average, and can be far smaller.", "The remaining notes are on the crystal's structure and ground state.", "r²SCAN+rVV10 puts Cu's and Ag's filled d levels too high, so such a compound's gap is typically 0.6 to 1.1 eV too narrow, and can close."], "caution": "Some of these results are doubtful; see the notes after them.", "structure": {"cell": {"a": 6.969, "b": 10.105, "c": 10.403, "alpha": 112.79, "beta": 95.1, "gamma": 106.18}, "sites": [["Ag", "2i", 0.1651, 0.0672, 0.1761], ["C", "2i", 0.0388, 0.6966, 0.3656], ["C", "2i", 0.0597, 0.7529, 0.6134], ["C", "2i", 0.0951, 0.223, 0.6239], ["C", "2i", 0.1145, 0.682, 0.4855], ["C", "2i", 0.1502, 0.1605, 0.4936], ["C", "2i", 0.2979, 0.0882, 0.4852], ["C", "2i", 0.3783, 0.5783, 0.9058], ["C", "2i", 0.3694, 0.6504, 0.0476], ["C", "2i", 0.4202, 0.1158, 0.9483], ["C", "2i", 0.4293, 0.0323, 0.4955], ["C", "2i", 0.4703, 0.8066, 0.1216], ["C", "2i", 0.487, 0.6643, 0.8415], ["C", "2i", 0.4945, 0.5948, 0.6957], ["C", "2i", 0.4974, 0.5328, 0.5695], ["O", "2i", 0.054, 0.2743, 0.924], ["O", "2i", 0.0845, 0.8512, 0.9591], ["O", "2i", 0.0829, 0.3921, 0.1534], ["N", "2i", 0.0197, 0.2747, 0.0393], ["N", "2i", 0.0688, 0.1684, 0.3748], ["N", "2i", 0.4112, 0.1833, 0.085], ["H", "2i", 0.1158, 0.7454, 0.7101], ["H", "2i", 0.0801, 0.6445, 0.2648], ["H", "2i", 0.157, 0.2075, 0.7141], ["H", "2i", 0.2164, 0.6177, 0.4813], ["H", "2i", 0.3017, 0.457, 0.8455], ["H", "2i", 0.2831, 0.5832, 0.0967], ["H", "2i", 0.337, -0.0059, 0.8938], ["H", "2i", 0.4654, 0.8689, 0.2317]], "relaxed_in": "r²SCAN+rVV10", "starting_structure": "a measured one from the Crystallography Open Database"}, "values": {"sites": {"Ag": {"Vzz_1e21_V_per_m2": 15.3, "asymmetry": 0.98}, "C1": {"Vzz_1e21_V_per_m2": 4.06, "asymmetry": 0.07}, "C2": {"Vzz_1e21_V_per_m2": 3.23, "asymmetry": 0.87}, "C3": {"Vzz_1e21_V_per_m2": 3.09, "asymmetry": 0.26}, "C4": {"Vzz_1e21_V_per_m2": 3.28, "asymmetry": 0.07}, "C5": {"Vzz_1e21_V_per_m2": -1.84, "asymmetry": 0.68}, "C6": {"Vzz_1e21_V_per_m2": -2.41, "asymmetry": 0.08}, "C7": {"Vzz_1e21_V_per_m2": 3.18, "asymmetry": 0.25}, "C8": {"Vzz_1e21_V_per_m2": 4.09, "asymmetry": 0.07}, "C9": {"Vzz_1e21_V_per_m2": 3.22, "asymmetry": 0.76}, "C10": {"Vzz_1e21_V_per_m2": -1.59, "asymmetry": 0.14}, "C11": {"Vzz_1e21_V_per_m2": 3.13, "asymmetry": 0.09}, "C12": {"Vzz_1e21_V_per_m2": -1.89, "asymmetry": 0.74}, "C13": {"Vzz_1e21_V_per_m2": -2.35, "asymmetry": 0.05}, "C14": {"Vzz_1e21_V_per_m2": -1.49, "asymmetry": 0.09}, "O1": {"Vzz_1e21_V_per_m2": 21.0, "asymmetry": 0.93, "isotope": "17O", "quadrupole_coupling_size_MHz": 13.0, "highest_NQR_line_MHz": 3.47}, "O2": {"Vzz_1e21_V_per_m2": 22.0, "asymmetry": 0.59, "isotope": "17O", "quadrupole_coupling_size_MHz": 13.6, "highest_NQR_line_MHz": 3.86}, "O3": {"Vzz_1e21_V_per_m2": 21.0, "asymmetry": 0.96, "isotope": "17O", "quadrupole_coupling_size_MHz": 13.0, "highest_NQR_line_MHz": 3.46}, "N1": {"Vzz_1e21_V_per_m2": 0.67, "asymmetry": 0.51, "Vzz_axis": "towards a neighbouring O", "isotope": "14N", "quadrupole_coupling_size_MHz": 0.331, "highest_NQR_line_MHz": 0.291}, "N2": {"Vzz_1e21_V_per_m2": -6.56, "asymmetry": 0.09, "Vzz_axis": "at 55° to its shortest bond (to C)", "isotope": "14N", "quadrupole_coupling_size_MHz": 3.24, "highest_NQR_line_MHz": 2.5}, "N3": {"Vzz_1e21_V_per_m2": -7.34, "asymmetry": 0.1, "Vzz_axis": "at 56° to its shortest bond (to C)", "isotope": "14N", "quadrupole_coupling_size_MHz": 3.63, "highest_NQR_line_MHz": 2.81}, "H1": {"Vzz_1e21_V_per_m2": 2.72, "asymmetry": 0.07, "isotope": "2H", "quadrupole_coupling_size_MHz": 0.188, "highest_NQR_line_MHz": 0.144}, "H2": {"Vzz_1e21_V_per_m2": 2.82, "asymmetry": 0.04, "isotope": "2H", "quadrupole_coupling_size_MHz": 0.195, "highest_NQR_line_MHz": 0.148}, "H3": {"Vzz_1e21_V_per_m2": 2.8, "asymmetry": 0.05, "isotope": "2H", "quadrupole_coupling_size_MHz": 0.194, "highest_NQR_line_MHz": 0.148}, "H4": {"Vzz_1e21_V_per_m2": 2.88, "asymmetry": 0.05, "isotope": "2H", "quadrupole_coupling_size_MHz": 0.199, "highest_NQR_line_MHz": 0.152}, "H5": {"Vzz_1e21_V_per_m2": 2.93, "asymmetry": 0.04, "isotope": "2H", "quadrupole_coupling_size_MHz": 0.203, "highest_NQR_line_MHz": 0.154}, "H6": {"Vzz_1e21_V_per_m2": 2.7, "asymmetry": 0.04, "isotope": "2H", "quadrupole_coupling_size_MHz": 0.187, "highest_NQR_line_MHz": 0.142}, "H7": {"Vzz_1e21_V_per_m2": 2.78, "asymmetry": 0.07, "isotope": "2H", "quadrupole_coupling_size_MHz": 0.192, "highest_NQR_line_MHz": 0.148}, "H8": {"Vzz_1e21_V_per_m2": 2.91, "asymmetry": 0.06, "isotope": "2H", "quadrupole_coupling_size_MHz": 0.201, "highest_NQR_line_MHz": 0.154}}}, "ground_state": {"method": "r²SCAN+rVV10", "program": "dft", "energy_above_hull_meV_per_atom": 514, "magnetic_order": "none"}, "notes_on_the_results": {"notes": ["By Löwdin's projections, N1's p orbital along the axis of Vzz holds 0.98 electrons, and the two across it 1.07 each on average; N2's p orbital along the axis of Vzz holds 1.55 electrons, and the two across it 1.19 each on average; N3's p orbital along the axis of Vzz holds 1.58 electrons, and the two across it 1.18 each on average. These counts move charge from anions to cations, so they compare only between sites with like neighbours, and to about 0.03 electron. In our tests such counts followed large changes of a gradient, but not always those of about 10%.", "Where the asymmetry is near 1, Vzz's sign and axis say little.", "The remaining notes are on the crystal's structure and ground state.", "The crystal's relaxation moved far from the starting structure.", "Its volume ends 7% smaller than in the measured structure from which it began. The calculation leaves out thermal and zero-point expansion."]}, "run_times": {"this_property": ["r²SCAN+rVV10 single point with electric field gradients (58 atoms, 80 k-points): 37 s on 16 vCPUs (AMD EPYC).", "r²SCAN+rVV10 single point (58 atoms, 80 k-points): 55 s on 16 vCPUs (AMD EPYC).", "Together these used 25 vCPU-minutes."]}}